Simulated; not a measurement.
{"formula": "CsPb(CO3)F", "space_group": "P-6m2", "property": "surface energy and band edges", "of": {"face": "(1 0 -1 1)", "terminations": ["F, with Pb at 1.71 Å beneath it as cut", "2 O, with C at 0.47 Å beneath it as cut"]}, "method": {"name": "r²SCAN on a slab, with HSE06 for the band edges that are marked so", "program": "dft", "known_error": "In our tests on ten faces, ionisation energies were on average 0.4 eV off in HSE06 and 0.8 in r²SCAN, and up to 1.1 and 1.7 too low (MgO), and seven faces' affinities 0.3 and 0.4 eV off on average, and up to 0.9 and 1.2; the surface energy is untested."}, "notes": ["The cut breaks 8.1 Cs–O (3.10 Å), 5.4 Cs–F (3.13 Å), 5.4 Pb–O (2.72 Å) and 2.7 Pb–F (2.49 Å) bonds per nm², for the two new faces together.", "The slab's two sides differ, so its energy and stress are their means, and any pair of numbers is in the order of the terminations.", "The slab is bare and stoichiometric. A learned potential (PET-OMat) chose its cut and starting positions, from which r²SCAN relaxed it, with its middle held. A reconstruction may have been missed.", "The remaining notes are on the crystal's structure and ground state.", "The gap in r²SCAN is typically 20 to 30% too narrow, by our tests.", "With spin–orbit coupling a gap in r²SCAN is usually too narrow, so it needn't be nearer the real one than the gap without."], "values": {"mean_surface_energy_J_per_m2": 0.27, "ionisation_energy_eV": [6.44, 5.58], "electron_affinity_eV": [2.46, 1.6], "ionisation_energy_hse06_eV": [6.96, 6.07], "electron_affinity_hse06_eV": [2.25, 1.36], "mean_tensile_surface_stress_averaged_over_directions_N_per_m": 0.1, "outer_atoms_move_out_from_slab_middle_A": [{"F": -0.44}, {"O": -0.36}]}, "structure": {"cell": {"a": 5.414, "c": 4.985}, "sites": [["Cs", "1a", 0, 0, 0], ["Pb", "1d", "1/3", "2/3", 0.5], ["C", "1f", "2/3", "1/3", 0.5], ["O", "3k", 0.8041, 0.1959, 0.5], ["F", "1c", "1/3", "2/3", 0]], "relaxed_in": "r²SCAN", "starting_structure": "a measured one from the Crystallography Open Database", "slab": {"atoms": 42, "thickness_A": 20.5, "surface_cell": {"a": 5.41, "b": 7.36, "gamma": 68.4}}}, "ground_state": {"method": "r²SCAN", "program": "dft", "energy_above_hull_meV_per_atom": 0, "magnetic_order": "none"}, "notes_on_the_results": {"notes": ["The values leave out spin–orbit coupling, which takes the crystal's gap from 3.98 to 3.27 eV, and can move both band edges."]}, "run_times": {"this_property": ["The learned potential PET-OMat, first guess at the structure, which DFT may not use (7 atoms): 10 s on 4 vCPUs (AMD EPYC).", "The learned potential PET-OMat, screening and relaxations of candidate slabs, 3 runs (at most 128 atoms): from 2.0 min (1 face) to 7.2 min (12 faces) on 16 vCPUs (AMD EPYC), summing to 12 min.", "r²SCAN single point, 14 runs: from 8 s (7 atoms, 80 k-points) to 91 s (35 atoms, 20 k-points, cell with vacuum) on 4 vCPUs, summing to 8.0 min.", "r²SCAN single point, 7 runs (cell with vacuum): from 11 s (28 atoms, 16 k-points) to 36 s (84 atoms, 6 k-points) on 16 vCPUs (AMD EPYC), summing to 2.6 min.", "r²SCAN relaxation in a fixed cell (21 atoms, 9 k-points, cell with vacuum, 5 steps): 34 s on 4 vCPUs (Intel Xeon).", "r²SCAN relaxation in a fixed cell, 8 runs (cell with vacuum): from 9 s (21 atoms, 12 k-points, 5 steps) to 1.8 min (84 atoms, 6 k-points, 9 steps) on 16 vCPUs, summing to 4.7 min.", "r²SCAN single point with band energies, 4 runs (cell with vacuum): from 22 s (35 atoms, 16 k-points, bands at 12 k-points) to 72 s (84 atoms, 6 k-points, bands at 17 k-points) on 16 vCPUs (AMD EPYC), summing to 2.9 min.", "r²SCAN single point with band energies, 2 runs (7 atoms, bands at 1 k-point): 8 s (4×4×4 k-mesh) and 8 s (80 k-points) on 4 vCPUs (Intel Xeon).", "HSE06 single point with band energies (7 atoms, 4×4×4 k-mesh, bands at 2 k-points): 13 s on 16 vCPUs (AMD EPYC).", "HSE06 single point, 3 runs (9 k-points, cell with vacuum): from 16 s (21 atoms) to 36 s (28 atoms) on 16 vCPUs (AMD EPYC), summing to 70 s.", "Together these used 6.8 vCPU-hours.", "These runs were for 5 cuts of its faces together."]}}